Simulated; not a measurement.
{"formula": "P2Te2O9", "space_group": "Cc", "property": "point defect", "of": {"defect": "F on O's site", "site": ["O", "4a", 0.0736, 0.0934, 0.1651]}, "method": {"name": "DD-RSH-CAM supercell at one k-point, with the atoms held where r²SCAN left them after a search in PBEsol, and corrected for its size", "program": "VASP 6.6.1, with our DFT code for the band gap and the permittivities, and pydefect 0.10.1 for the correction", "known_error": "Seventeen donors' levels were 0.19 eV from measured ones on average, but the six deeper than 0.1 eV were 0.4 off and the worst 1.7."}, "notes": ["A charge more negative than −1 would be unusual for this defect, and isn't counted. Its last electrons may be trapped on the host's atoms beside it.", "Only the nearest neighbours are listed, so longer bonds may be left out.", "In our tests on nine oxides of Zn, Cd or main-group metals, DD-RSH-CAM's gap was always wider than the measured one, by 0.7 eV on average. So this gap may be too wide, and levels may lie nearer one edge or both than is given.", "The remaining notes are on the crystal's structure and ground state.", "The gap in r²SCAN is typically 20 to 30% too narrow, by our tests.", "With spin–orbit coupling a gap in r²SCAN is usually too narrow, so it needn't be nearer the real one than the gap without."], "caution": "Some of these results are doubtful; see the notes after them.", "values": {"host_band_gap_eV": 6.51, "stable_charges": null, "transition_levels": [{"charges": "+1/0", "above_valence_band_eV": 4.67, "below_conduction_band_eV": 1.84}]}, "structure": {"cell": {"a": 5.373, "b": 13.675, "c": 9.606, "beta": 103.4}, "sites": [["P", "4a", 0, 0.0971, 0], ["P", "4a", 0.0588, 0.1832, 0.5913], ["Te", "4a", 0.0252, 0.4697, 0.0574], ["Te", "4a", 0.256, 0.2104, 0.2947], ["O", "4a", 0.0051, 0.2039, 0.9519], ["O", "4a", 0.0103, 0.1909, 0.4268], ["O", "4a", 0.0411, 0.2831, 0.6618], ["O", "4a", 0.0736, 0.0934, 0.1651], ["O", "4a", 0.1932, 0.0352, 0.9415], ["O", "4a", 0.2297, 0.4455, 0.4416], ["O", "4a", 0.3296, 0.1407, 0.6469], ["O", "4a", 0.3566, 0.3842, 0.1314], ["O", "4a", 0.4754, 0.1082, 0.3872]], "relaxed_in": "r²SCAN", "starting_structure": "a measured one from the Crystallography Open Database"}, "ground_state": {"method": "r²SCAN", "program": "our DFT code", "energy_above_hull_meV_per_atom": 0, "magnetic_order": "none"}, "notes_on_the_results": {"notes": ["Charges from +1 to −3 were calculated, in a supercell of 78 atoms whose images lie 10.6 Å apart. There, at one mean-value k-point, away from Γ, VASP relaxed 20 defect structures with PBEsol, and then, with r²SCAN, the best at each charge that the defect held. A relaxation stops, often at its first step in the second functional, once it is predicted to gain under 4 meV more in the first or 8 meV in the second, and that gain is counted. One that runs out of steps may have up to 50 meV left. The size correction (after Kumagai and Oba) uses a static permittivity of 12.9 to 19.0 by axis. Of three sites it is on the one that is lowest at a charge of +1, by 0.14 and 0.23 eV in PBEsol. Its other charges were started only there, and on another site its levels may differ. Of the nine sites that O has, only three were calculated.", "VASP then ran DD-RSH-CAM on five of the defect's structures and on the perfect cell, with the atoms held. Those are the states that were stable in r²SCAN or might become so, and the hybrid hasn't tested any other charge. The valence-band top is the perfect cell's highest level, moved by r²SCAN's step from its k-point to the true top, and the gap of 6.5 eV is DD-RSH-CAM's by our DFT code. These values leave out spin–orbit coupling, which narrows the ground state's gap by 0.14 eV. DD-RSH-CAM's share of exact exchange falls from 100% at short range to 27% at long range, which is the inverse of the crystal's electronic permittivity, and is half way between at 0.4 Å.", "The study in r²SCAN has these doubts. At a charge of −3, but for the move of the conduction-band bottom to HSE06's, electrons are bound hardly more deeply than in the perfect crystal, if at all, and may lie on the host. So that charge isn't counted. Whether a charge more negative than −1 is stable isn't known, since that turns on an energy that this method can't give. The hybrid ran only on its structures, so a level beside a charge of −3 isn't settled here either.", "As the Fermi level rises through the gap, the defect's charge seems to go from +1 to 0, then −3. (+1/0) lies 4.67 eV above the valence-band top and 1.84 eV below the conduction-band bottom. (0/−3) isn't settled, and came out 5.03 eV above the valence-band top and 1.48 eV below the conduction-band bottom. It takes more than one electron at once (negative U), and there the charge −1 lies 0.32 eV higher and −2 lies 0.39 eV higher.", "Counting from the valence-band top, the study from r²SCAN's energies, in HSE06's gap of 5.1 eV, has (+1/0) at 3.77 eV; (0/−1) at 3.80 eV; (−1/−3) at 3.97 eV. That puts (+1/0) 1.30 eV, (0/−1) 1.27 eV and (−1/−3) 1.10 eV below HSE06's conduction-band bottom. Not all of that study's levels are settled.", "At a charge of +1, it has 1 P at 1.60 Å, where O had 1 P at 1.54 Å and 1 Te at 2.12 Å (of which 1 Te is now 2.63 Å away), and lies 0.3 Å off the site. At a charge of 0, with one unpaired electron and 74% of the atoms' spin on one Te, it has 1 P at 1.58 Å, where O had 1 P at 1.54 Å and 1 Te at 2.12 Å (of which 1 Te is now 2.81 Å away), and lies 0.6 Å off the site. At a charge of −3, it has 1 Te at 2.00 Å, where O had 1 P at 1.54 Å and 1 Te at 2.12 Å (of which 1 P is now 2.76 Å away), and lies 1.3 Å off the site, and one Te atom has moved 1.1 Å towards the defect's site.", "At a charge of +1, DD-RSH-CAM leaves a force of 1.5 eV/Å, net of any in the perfect cell, on an atom, so that state might gain up to some tenths of an eV by relaxing.", "At a charge of −3 at least one starting structure didn't settle, or rearranged the whole cell, and is left out."]}, "run_times": {"this_property": ["Our DFT code, r²SCAN DFPT permittivity and Born charges with their ground state (26 atoms, 30 k-points, further k-points of its own for the field's response): 25 s on 16 vCPUs (AMD EPYC).", "Our DFT code, RPA@r²SCAN dielectric matrix at one q-point with its ground state (26 atoms, 3 k-points, 1,432 empty bands, 150 eV screening cutoff): 82 s on 16 vCPUs (AMD EPYC).", "Our DFT code, DD-RSH-CAM single point (26 atoms, 20 k-points): 2.5 min on 16 vCPUs (AMD EPYC).", "Our DFT code, DD-RSH-CAM's screened stand-in single point with band energies (26 atoms, 20 k-points, bands at 2 k-points): 2.5 min on 16 vCPUs (AMD EPYC).", "Our DFT code, r²SCAN single point (26 atoms, 30 k-points): 17 s on 4 vCPUs (AMD EPYC).", "Our DFT code, HSE06 single point with band energies (26 atoms, 20 k-points, bands at 2 k-points): 90 s on 16 vCPUs (AMD EPYC).", "Our DFT code, r²SCAN single point with band energies (26 atoms, 75 k-points, bands at 4 k-points): 15 s on 16 vCPUs (AMD EPYC).", "Our DFT code, r²SCAN DFPT Γ-point phonons, permittivity and Born charges with their ground state (26 atoms, 30 k-points, further k-points of its own for the field's response): 74 s on 16 vCPUs (AMD EPYC).", "pydefect, finite-size charge corrections, 25 runs: 2 to 4 s each on 4 vCPUs, summing to 62 s.", "Its runs, timed or not, include those on the perfect crystal, and the semilocal search for the defect's structures."]}}